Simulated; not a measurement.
{"material": "CoAl(110) on ZrO₂-ended BaZrO₃(001) (cubic perovskite structure)", "family": "metal films on oxides and halides", "design": {"metal": "CoAl(110)", "substrate": "BaZrO3(001):ZrO2"}, "interface": "CoAl(110) on ZrO₂-ended BaZrO₃(001) (cubic perovskite structure)", "metal_structure": "caesium chloride", "model": "A clean film on a clean face, at 0 K. It is strained to a common cell with at least six of its atoms to a layer, and never to a smaller one or a multiple of that, even where the two lattices match, so it usually meets the face at many different sites. The work of adhesion is the work to part them, or twice the metal's surface energy if that is less. The contact angle follows from it by the Young–Dupré equation.", "method": "r²SCAN+rVV10 with PAW at 450 eV, in the DFT code. The learned potential PET-MAD searched for the face's reconstruction and the film's placing, and DFT relaxed the lowest that it found, with the ceramic's lower half held and the film's outer layers rigid. There is no dipole correction. Each material's crystal and surface energy, and an insulator's band edges, were calculated once beforehand, and aren't among this design's timed runs.", "check_against_measurements": {"summary": "The work of adhesion was compared with published wetting, mostly read at second hand (Harding 1970, Ogino 1973, Li 1992, Gladkikh 2015, and others). Nearly all is of liquid drops, whose works were divided by 0.78, the median ratio of the liquids' measured tensions to the calculated surface energies. On 46 pairs, changes were 0.73 J/m² off, against 0.84 for predicting none, but changes of substrate alone were no better than predicting none, and Fe, Co and Ni on silica came out about 1 J/m² too low. So the least change is supported only for a change of metal. A single contact angle, fitted to all pairs, does better, at 0.60. Pairs that reacted in the laboratory were left out, though some are allowed here, such as Ti on MgO. The angle was not scored, and the height and the barrier are unchecked. Three pairs that were found later, on Y₂O₃ and BaTiO₃, were missed by 0.4 to 0.6 J/m², and leave those figures nearly as they are. Only 16 of the listed crystals were compared, so the rest are unchecked, as are films of Sb, Bi and compounds.", "properties": {"work of adhesion": {"bar": "missed, with an error in a change of 0.73 J/m² where at most 0.45 was allowed, and 73% of signs right where 80% were needed", "least_change_taken_as_resolved": "0.8 J/m²"}}, "failed": {"a work of adhesion's change between two substrates": "an error in a change of 0.68 J/m², against a bar of 0.45 and 0.60 for predicting no change"}}, "warnings": ["The film is perfectly ordered, and none of its elements is let gather at a face. Its contact angle is only formal."], "caution": "Some of these results are doubtful; see the notes after them.", "work_of_adhesion_J_per_m2": 1.24, "work_to_part_J_per_m2": 1.24, "work_to_part_before_sides_relax_J_per_m2": 2.24, "work_to_part_by_PET_MAD_J_per_m2": 0.89, "given_back_as_sides_relax_J_per_m2": {"film": 0.21, "ceramic": 0.78}, "contact_angle_degrees": 122, "metal_surface_energy_J_per_m2": 2.67, "ceramic_surface_energy_mean_of_both_faces_J_per_m2": 1.36, "first_layer_above_highest_ceramic_atom_angstrom": 2.14, "first_layer_to_nearest_ceramic_atom": {"Al–Ba": {"least_angstrom": 4.63, "mean_angstrom": 4.75, "film_atoms": 6, "film_atoms_near_the_least": 4, "near_means_within_angstrom": 0.35}, "Al–O": {"least_angstrom": 1.9, "mean_angstrom": 2.38, "film_atoms": 6, "film_atoms_near_the_least": 4, "near_means_within_angstrom": 0.35}, "Al–Zr": {"least_angstrom": 3.01, "mean_angstrom": 3.07, "film_atoms": 6, "film_atoms_near_the_least": 6, "near_means_within_angstrom": 0.35}, "Co–Ba": {"least_angstrom": 4.58, "mean_angstrom": 5.05, "film_atoms": 6, "film_atoms_near_the_least": 3, "near_means_within_angstrom": 0.35}, "Co–O": {"least_angstrom": 3.17, "mean_angstrom": 3.36, "film_atoms": 6, "film_atoms_near_the_least": 6, "near_means_within_angstrom": 0.35}, "Co–Zr": {"least_angstrom": 2.55, "mean_angstrom": 3.11, "film_atoms": 6, "film_atoms_near_the_least": 3, "near_means_within_angstrom": 0.35}}, "in_the_top_angstrom_of_a_cell_of_the_bare_face": "2 O and 1 Zr", "area_angstrom2": 70.3, "film_principal_strains": [0.0523, -0.0079], "angle_as_laid_between_film_shortest_in_plane_bond_and_face_shortest_repeat_degrees": 8.1, "k_mesh": [4, 2, 1], "electron_barrier_with_HSE06_edges_eV": 1.72, "ceramic_HSE06_gap_on_its_mesh_eV": 4.71, "barrier_range_over_the_middle_atoms_eV": 0.76, "barrier_definition": "The bulk's HSE06 conduction edge, lined up on the electrostatic potential at the slab's middle atoms, less the slab's r²SCAN+rVV10 Fermi level. The range is the span of those atoms' line-ups. That span is between single sites of a thin, relaxed slab, and isn't the mean's error. In 173 test designs the innermost atoms alone moved the mean by at most about 0.25 eV.", "bulk_HSE06_and_r2SCAN_edges_seconds_on_16_CPUs": 10, "crystals": ["CoAl is indexed in Pm-3m, with a = 2.818 Å, as DFT relaxed it. It started from the Materials Project's entry mp-284, which PET-MAD relaxed first."], "structure_relaxed_by_PET_MAD": {"cell_angstrom": [[4.193, 4.193, 0.0], [-8.387, 8.387, 0.0], [0.0, 0.0, 25.725]], "elements": ["Ba", "Ba", "Ba", "Ba", "O", "O", "O", "O", "Zr", "Zr", "Zr", "Zr", "O", "O", "O", "O", "O", "O", "O", "O", "Ba", "Ba", "Ba", "Ba", "O", "O", "O", "O", "Zr", "Zr", "Zr", "Zr", "O", "O", "O", "O", "O", "O", "O", "O", "Al", "Al", "Al", "Al", "Al", "Al", "Co", "Co", "Co", "Co", "Co", "Co", "Al", "Al", "Al", "Al", "Al", "Al", "Co", "Co", "Co", "Co", "Co", "Co", "Al", "Al", "Al", "Al", "Al", "Al", "Co", "Co", "Co", "Co", "Co", "Co", "Al", "Al", "Al", "Al", "Al", "Al", "Co", "Co", "Co", "Co", "Co", "Co"], "positions_angstrom": [[-0.001, 8.383, 5.616], [-4.195, 8.383, 5.616], [-4.195, 12.576, 5.616], [-0.001, 4.19, 5.616], [-2.095, 6.294, 5.5], [-6.288, 6.294, 5.5], [2.098, 2.1, 5.5], [-2.095, 2.1, 5.5], [-2.097, 6.29, 7.541], [-6.29, 6.29, 7.541], [2.097, 2.097, 7.541], [-2.097, 2.097, 7.541], [-4.193, 6.29, 7.541], [-4.193, 10.483, 7.541], [-0.0, 2.097, 7.541], [0.0, 6.29, 7.541], [-2.097, 4.193, 7.541], [-2.097, 8.387, 7.541], [-6.29, 8.387, 7.541], [2.097, 4.193, 7.541], [-4.226, 4.226, 9.71], [-4.191, 8.387, 9.892], [0.033, -0.036, 9.718], [0.001, 4.192, 9.554], [-2.253, 6.45, 9.737], [-6.286, 6.292, 9.936], [2.258, 1.943, 9.74], [-2.09, 2.101, 9.582], [-1.896, 6.091, 11.778], [-6.281, 6.291, 12.066], [-6.486, 10.682, 11.779], [-2.098, 2.098, 11.593], [-4.115, 6.241, 12.134], [-4.253, 10.556, 12.125], [-0.038, 2.106, 11.347], [0.041, 6.28, 11.334], [-2.093, 4.156, 11.341], [-2.015, 8.323, 12.127], [-6.34, 8.461, 12.128], [2.085, 4.235, 11.342], [-4.477, 10.858, 14.007], [-1.711, 8.091, 14.01], [-7.381, 13.568, 14.327], [-6.645, 8.683, 14.012], [-3.883, 5.926, 14.016], [-9.354, 11.596, 14.322], [-6.919, 11.132, 14.444], [-4.18, 8.39, 14.452], [-1.432, 5.646, 14.438], [-4.938, 13.344, 14.389], [-2.086, 10.484, 14.564], [0.783, 7.622, 14.384], [-5.898, 12.234, 16.278], [-3.157, 9.409, 16.318], [-0.332, 6.667, 16.275], [-8.022, 10.11, 16.277], [-5.2, 7.365, 16.317], [-2.456, 4.544, 16.274], [-5.572, 9.782, 16.241], [-2.783, 6.993, 16.239], [-8.371, 12.581, 16.335], [-3.478, 11.881, 16.236], [-0.684, 9.088, 16.233], [-6.273, 14.679, 16.324], [-4.527, 10.834, 18.232], [-1.731, 8.038, 18.232], [-7.322, 13.629, 18.232], [-6.623, 8.737, 18.232], [-3.828, 5.942, 18.232], [-9.419, 11.533, 18.232], [-6.973, 11.183, 18.232], [-4.177, 8.388, 18.232], [-1.382, 5.592, 18.232], [-4.876, 13.28, 18.232], [-2.081, 10.484, 18.232], [0.715, 7.689, 18.232], [-5.925, 12.232, 20.224], [-3.129, 9.436, 20.224], [-0.334, 6.64, 20.224], [-8.021, 10.135, 20.224], [-5.226, 7.339, 20.224], [-2.43, 4.544, 20.224], [-5.575, 9.785, 20.224], [-2.78, 6.99, 20.224], [-8.371, 12.581, 20.224], [-3.478, 11.882, 20.224], [-0.683, 9.086, 20.224], [-6.274, 14.678, 20.224]]}, "structure_relaxed_by_DFT": {"cell_angstrom": [[4.193, 4.193, 0.0], [-8.387, 8.387, 0.0], [0.0, 0.0, 25.725]], "elements": ["Ba", "Ba", "Ba", "Ba", "O", "O", "O", "O", "Zr", "Zr", "Zr", "Zr", "O", "O", "O", "O", "O", "O", "O", "O", "Ba", "Ba", "Ba", "Ba", "O", "O", "O", "O", "Zr", "Zr", "Zr", "Zr", "O", "O", "O", "O", "O", "O", "O", "O", "Al", "Al", "Al", "Al", "Al", "Al", "Co", "Co", "Co", "Co", "Co", "Co", "Al", "Al", "Al", "Al", "Al", "Al", "Co", "Co", "Co", "Co", "Co", "Co", "Al", "Al", "Al", "Al", "Al", "Al", "Co", "Co", "Co", "Co", "Co", "Co", "Al", "Al", "Al", "Al", "Al", "Al", "Co", "Co", "Co", "Co", "Co", "Co"], "positions_angstrom": [[-0.001, 8.383, 5.616], [-4.195, 8.383, 5.616], [-4.195, 12.576, 5.616], [-0.001, 4.19, 5.616], [-2.095, 6.294, 5.5], [-6.288, 6.294, 5.5], [2.098, 2.1, 5.5], [-2.095, 2.1, 5.5], [-2.097, 6.29, 7.541], [-6.29, 6.29, 7.541], [2.097, 2.097, 7.541], [-2.097, 2.097, 7.541], [-4.193, 6.29, 7.541], [-4.193, 10.483, 7.541], [0.0, 2.097, 7.541], [0.0, 6.29, 7.541], [-2.097, 4.193, 7.541], [-2.097, 8.387, 7.541], [-6.29, 8.387, 7.541], [2.097, 4.193, 7.541], [-4.229, 4.232, 9.707], [-4.192, 8.388, 9.868], [0.039, -0.036, 9.709], [0.002, 4.191, 9.558], [-2.274, 6.468, 9.723], [-6.286, 6.291, 9.929], [2.273, 1.921, 9.724], [-2.091, 2.098, 9.576], [-1.915, 6.112, 11.735], [-6.285, 6.291, 12.042], [-6.466, 10.663, 11.738], [-2.096, 2.097, 11.573], [-4.121, 6.232, 12.133], [-4.254, 10.547, 12.13], [-0.032, 2.1, 11.344], [0.035, 6.285, 11.333], [-2.091, 4.16, 11.338], [-2.029, 8.321, 12.132], [-6.342, 8.455, 12.132], [2.093, 4.228, 11.339], [-4.484, 10.835, 13.999], [-1.735, 8.087, 13.999], [-7.393, 13.563, 14.345], [-6.627, 8.688, 14.0], [-3.883, 5.943, 14.001], [-9.355, 11.601, 14.343], [-6.926, 11.133, 14.426], [-4.18, 8.39, 14.453], [-1.437, 5.644, 14.425], [-4.939, 13.341, 14.37], [-2.087, 10.484, 14.592], [0.772, 7.63, 14.37], [-5.907, 12.234, 16.269], [-3.172, 9.397, 16.317], [-0.336, 6.662, 16.268], [-8.025, 10.115, 16.269], [-5.189, 7.38, 16.315], [-2.454, 4.544, 16.269], [-5.58, 9.788, 16.229], [-2.781, 6.989, 16.229], [-8.374, 12.582, 16.342], [-3.486, 11.887, 16.193], [-0.683, 9.084, 16.192], [-6.277, 14.679, 16.312], [-4.53, 10.835, 18.221], [-1.734, 8.039, 18.221], [-7.325, 13.63, 18.221], [-6.626, 8.738, 18.221], [-3.831, 5.942, 18.221], [-9.422, 11.534, 18.221], [-6.976, 11.184, 18.221], [-4.18, 8.389, 18.221], [-1.385, 5.593, 18.221], [-4.879, 13.281, 18.221], [-2.084, 10.485, 18.221], [0.712, 7.69, 18.221], [-5.928, 12.232, 20.213], [-3.132, 9.437, 20.213], [-0.336, 6.641, 20.213], [-8.024, 10.136, 20.213], [-5.229, 7.34, 20.213], [-2.433, 4.545, 20.213], [-5.578, 9.786, 20.213], [-2.783, 6.991, 20.213], [-8.374, 12.582, 20.213], [-3.482, 11.883, 20.213], [-0.686, 9.088, 20.213], [-6.277, 14.678, 20.213]]}, "notes_on_the_results": {"warnings": ["The ceramic's top, from which the height is taken, is at its highest O, and 0.42 Å above the bare face's. Of the atoms in its outer 1 Å, 4 of 8 O have risen by 0.42 Å, 1 of 4 Zr has risen by 0.36 Å, 4 of 8 O have sunk by 0.37 to 0.38 Å and 1 of 4 Zr has sunk by 0.10 Å. The rest have kept their heights within 0.1 Å."]}, "run_times": ["search of a film's placings with PET-MAD (88 atoms): 172 s on 16 vCPUs (AMD EPYC).", "r²SCAN+rVV10 relaxation of a slab, 5 runs (40 to 88 atoms): 24 to 216 s each on 16 vCPUs (AMD EPYC, Intel Xeon).", "r²SCAN+rVV10 levels of a slab (88 atoms): 30 s on 16 vCPUs (AMD EPYC)."]}